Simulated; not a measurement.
{"material": "VPt on diamond(001)", "family": "contacts to diamond", "design": {"semiconductor": "diamond", "face": "(001)", "contact": "VPt", "termination": null}, "name": "VPt on diamond(001)", "semiconductor": "diamond", "semiconductor_face": "(001)", "contact": "VPt", "contact_structure": "relaxed from COD 1538690", "contact_space_group": "P4/mmm", "spin": "none, so any magnetic order is left out", "terminating_element": null, "segregated_element": null, "method": "Periodic cells of alternating semiconductor and contact, each with two interfaces and its own orientation of the contact, which takes the strain. The learned potential PET-MAD chose each cell's endings and arrangement. Our DFT code then relaxed all but the semiconductor's middle in r²SCAN (PAW, 480 eV). A barrier joins r²SCAN's Fermi level to the bulk's HSE06 band edges through the electrostatic potential in that middle, with spin–orbit coupling in the valence edge. It and the interface energy are means of the cell's two interfaces. The interface energy is against the bulk semiconductor and the strained contact, whose strain energy is the learned potential's, at the chemical potentials given, which are in the middle of any range that is left free, and against the pure element for any added atoms. That with no reservoir has each cell at the potentials that favour it least, of those that the two crystals allow. A relaxation has settled once its forces are under 0.12 eV/Å and the next step promises under 0.03 eV, or once they are under 0.35 eV/Å and two steps have gained under 0.03 eV.", "check_against_measurements": {"summary": "This method failed its comparison with measurements on such contacts. Against published hole barriers of 38 contacts on bare or terminated diamond, it was 0.62 eV off (root mean square), and 0.31 eV too high on average. The difference between two contacts or terminations was 0.66 eV off, which ties with the 0.67 eV of predicting none. Compounds and interface energies are unchecked. That comparison came before terminated faces were made to keep their order, and a rerun of most of those cases was no better. The calculated gap is 5.30 eV, against a measured 5.47 (as quoted by Baumann and Nemanich, Journal of Applied Physics 83, 2072, 1998). So these values are this method's, and aren't known to be a real contact's.", "properties": {}}, "notes": ["every interface is clean and at 0 K; the search lets the outer 3 to 4 Å of each crystal mix, which for a reactive metal can take up most or all of the contact, as that may be only 11 Å thick", "the search is short and can miss the lowest arrangement, and the barriers have no image lowering or band bending", "the k-mesh is shifted to leave out the zone's centre, so states at a band's very edge aren't sampled; a negative barrier means that the Fermi level lies in the band, and its size is rough", "VASP supplied the band edges' small steps from the k-mesh to the true extrema, and the spin–orbit shift"], "electron_barrier_eV": 4.07, "hole_barrier_eV": 1.22, "hse06_band_gap_eV": 5.3, "interface_energy_J_per_m2": 3.87, "interface_energy_with_no_reservoir_J_per_m2": 4.18, "values_are": "means over the cells", "cells_without_a_result": 0, "barrier_standard_error_eV": 0.25, "barrier_standard_error_is": "from these cells' scatter", "chemical_potentials_against_the_elements_eV": {"C": 0.0, "V": -0.62, "Pt": -0.62}, "cells": [{"contact_face": "(110)", "contact_strains_percent": [4.8, 2.5], "area_angstrom2": 31.7, "formula": "C100Pt16V16", "electron_barrier_eV": 4.33, "hole_barrier_eV": 0.97, "interface_energy_J_per_m2": 4.02, "k_mesh": [6, 6, 1], "largest_force_eV_per_angstrom": 0.339, "relaxation_settled": true, "thickest_mixed_layer_angstrom": 0.0, "contact_atoms": 32, "contact_atoms_over_3.6_angstrom_from_the_semiconductors": 20, "structure_from_the_learned_potential": {"lattice_angstrom": [[2.518, 5.035, 0.0], [-5.035, 2.518, 0.0], [-3.168, -0.625, 33.002]], "species": ["V", "V", "Pt", "Pt", "V", "V", "Pt", "Pt", "C", "C", "C", "C", "C", "C", "C", "C", "C", "C", "C", "C", "C", "C", "C", "C", "C", "C", "C", "C", "C", "C", "C", "C", "C", "C", "C", "C", "C", "C", "C", "C", "C", "C", "C", "C", "C", "C", "C", "C", "C", "C", "C", "C", "C", "C", "C", "C", "C", "C", "C", "C", "C", "C", "C", "C", "C", "C", "C", "C", "C", "C", "C", "C", "C", "C", "C", "C", "C", "C", "C", "C", "C", "C", "C", "C", "C", "C", "C", "C", "C", "C", "C", "C", "C", "C", "C", "C", "C", "C", "C", "C", "C", "C", "C", "C", "C", "C", "C", "C", "Pt", "Pt", "V", "V", "Pt", "Pt", "V", "V", "V", "Pt", "V", "Pt", "V", "Pt", "V", "Pt", "V", "Pt", "V", "Pt", "V", "Pt", "V", "Pt"], "cartesian_positions_angstrom": [[-2.5, 7.539, -12.538], [-1.248, 3.754, -12.438], [-3.762, 5.02, -12.314], [0.015, 6.272, -12.248], [0.102, 4.228, -10.478], [-2.592, 3.298, -10.469], [-0.352, 1.431, -10.452], [-2.142, 6.107, -10.451], [-3.762, 3.79, -8.907], [1.264, 3.761, -8.906], [-1.247, 3.775, -8.9], [-0.841, 6.294, -8.81], [-1.648, 1.259, -8.807], [1.263, 2.517, -8.057], [1.221, 5.012, -8.017], [-3.731, 2.536, -8.024], [-1.207, 5.018, -8.006], [-1.305, 2.539, -8.001], [-2.512, 7.553, -7.151], [-2.506, 5.058, -7.129], [-0.004, 2.508, -7.131], [0.005, 4.988, -7.068], [-2.518, 2.571, -7.068], [0.003, 1.259, -6.246], [-2.519, 6.302, -6.239], [0.005, 6.296, -6.215], [-0.002, 3.759, -6.21], [-2.51, 3.801, -6.214], [-1.259, 6.293, -5.338], [-1.251, 1.252, -5.336], [1.26, 3.77, -5.333], [-3.774, 3.787, -5.34], [-1.256, 3.777, -5.324], [-3.781, 2.521, -4.455], [1.261, 5.034, -4.446], [-1.258, 2.515, -4.447], [-3.775, 5.034, -4.447], [-1.26, 5.035, -4.444], [0.0, 5.036, -3.561], [-2.518, 2.518, -3.561], [-2.518, 5.036, -3.561], [0.0, 0.0, -3.561], [0.0, 2.518, -3.561], [0.0, 6.294, -2.67], [-2.518, 3.777, -2.67], [-2.518, 6.294, -2.67], [0.0, 1.259, -2.67], [0.0, 3.777, -2.67], [1.259, 3.777, -1.78], [-1.259, 1.259, -1.78], [-1.259, 3.777, -1.78], [-1.259, 6.294, -1.78], [-3.777, 3.777, -1.78], [1.259, 5.036, -0.89], [-1.259, 2.518, -0.89], [-1.259, 5.036, -0.89], [-3.777, 2.518, -0.89], [1.259, 2.518, -0.89], [-2.518, 5.036, 0.0], [0.0, 0.0, 0.0], [0.0, 2.518, 0.0], [0.0, 5.036, 0.0], [-2.518, 2.518, 0.0], [-2.518, 6.294, 0.89], [0.0, 1.259, 0.89], [0.0, 3.777, 0.89], [-2.518, 1.259, 0.89], [-2.518, 3.777, 0.89], [-1.259, 3.777, 1.78], [-1.259, 6.294, 1.78], [-3.777, 3.777, 1.78], [1.259, 3.777, 1.78], [-1.259, 1.259, 1.78], [-1.259, 5.036, 2.67], [-3.777, 2.518, 2.67], [1.259, 2.518, 2.67], [1.259, 5.036, 2.67], [-1.259, 2.518, 2.67], [0.0, 2.518, 3.561], [0.0, 5.036, 3.561], [-2.518, 2.518, 3.561], [-2.518, 5.036, 3.561], [0.0, 0.0, 3.561], [-2.522, 3.776, 4.437], [-0.004, 1.266, 4.45], [-0.0, 3.768, 4.451], [-2.523, 6.298, 4.453], [-0.002, 6.292, 4.45], [-3.777, 3.799, 5.319], [-1.266, 3.752, 5.32], [-1.26, 6.294, 5.323], [1.254, 3.783, 5.355], [-1.261, 1.254, 5.352], [-3.784, 2.567, 6.178], [-1.259, 4.986, 6.179], [-1.276, 2.501, 6.244], [1.268, 2.533, 6.245], [1.258, 5.037, 6.26], [-2.47, 5.014, 7.119], [-2.573, 2.527, 7.12], [-5.0, 2.54, 7.131], [-0.04, 5.008, 7.129], [-0.005, 2.516, 7.164], [-0.41, 6.283, 7.919], [-2.119, 6.296, 7.92], [-2.523, 3.772, 8.008], [-0.001, 1.272, 8.014], [-0.012, 3.757, 8.015], [1.611, 3.588, 9.561], [-1.626, 1.428, 9.56], [-3.866, 3.3, 9.58], [-1.177, 4.23, 9.585], [-1.265, 6.275, 11.36], [-0.006, 2.501, 11.429], [-2.527, 3.757, 11.548], [1.257, 5.022, 11.651], [-0.64, 4.392, 13.324], [-3.143, 5.649, 13.294], [-4.411, 3.128, 13.317], [-1.906, 1.872, 13.293], [-2.515, 3.764, 15.129], [-0.006, 2.495, 15.14], [1.24, 5.017, 15.149], [-1.267, 6.286, 15.148], [-4.426, 3.129, 16.985], [-1.896, 1.88, 16.976], [-0.631, 4.392, 16.967], [-3.153, 5.643, 16.969], [1.247, 5.016, 18.79], [-1.276, 6.281, 18.822], [-2.527, 3.766, 18.799], [0.004, 2.503, 18.824]]}, "structure_relaxed_in_r2scan": {"lattice_angstrom": [[2.518, 5.035, 0.0], [-5.035, 2.518, 0.0], [-3.162, -0.631, 32.971]], "species": ["V", "V", "Pt", "Pt", "V", "V", "Pt", "Pt", "C", "C", "C", "C", "C", "C", "C", "C", "C", "C", "C", "C", "C", "C", "C", "C", "C", "C", "C", "C", "C", "C", "C", "C", "C", "C", "C", "C", "C", "C", "C", "C", "C", "C", "C", "C", "C", "C", "C", "C", "C", "C", "C", "C", "C", "C", "C", "C", "C", "C", "C", "C", "C", "C", "C", "C", "C", "C", "C", "C", "C", "C", "C", "C", "C", "C", "C", "C", "C", "C", "C", "C", "C", "C", "C", "C", "C", "C", "C", "C", "C", "C", "C", "C", "C", "C", "C", "C", "C", "C", "C", "C", "C", "C", "C", "C", "C", "C", "C", "C", "Pt", "Pt", "V", "V", "Pt", "Pt", "V", "V", "V", "Pt", "V", "Pt", "V", "Pt", "V", "Pt", "V", "Pt", "V", "Pt", "V", "Pt", "V", "Pt"], "cartesian_positions_angstrom": [[-2.522, 7.555, -12.513], [-1.261, 3.769, -12.452], [-3.775, 5.026, -12.367], [-0.002, 6.304, -12.249], [0.115, 4.204, -10.529], [-2.616, 3.366, -10.507], [-0.396, 1.503, -10.483], [-2.132, 6.063, -10.486], [-3.733, 3.786, -8.891], [1.203, 3.777, -8.895], [-1.265, 3.782, -8.878], [-0.862, 6.304, -8.835], [-1.669, 1.258, -8.825], [1.253, 2.524, -8.058], [1.221, 5.024, -8.024], [-3.733, 2.535, -8.024], [-1.207, 5.023, -8.01], [-1.308, 2.54, -8.011], [-2.514, 7.551, -7.158], [-2.506, 5.06, -7.137], [-0.017, 2.496, -7.132], [0.006, 4.996, -7.069], [-2.518, 2.565, -7.073], [-0.003, 1.248, -6.247], [-2.517, 6.302, -6.244], [-0.0, 6.3, -6.221], [-0.007, 3.753, -6.214], [-2.511, 3.803, -6.216], [-1.255, 6.304, -5.338], [-1.263, 1.253, -5.341], [1.261, 3.772, -5.342], [-3.781, 3.787, -5.34], [-1.26, 3.777, -5.319], [-3.776, 2.524, -4.448], [1.258, 5.033, -4.451], [-1.258, 2.511, -4.446], [-3.778, 5.042, -4.447], [-1.261, 5.044, -4.445], [0.0, 5.036, -3.561], [-2.518, 2.518, -3.561], [-2.518, 5.036, -3.561], [0.0, 0.0, -3.561], [0.0, 2.518, -3.561], [0.0, 6.294, -2.67], [-2.518, 3.777, -2.67], [-2.518, 6.294, -2.67], [0.0, 1.259, -2.67], [0.0, 3.777, -2.67], [1.259, 3.777, -1.78], [-1.259, 1.259, -1.78], [-1.259, 3.777, -1.78], [-1.259, 6.294, -1.78], [-3.777, 3.777, -1.78], [1.259, 5.036, -0.89], [-1.259, 2.518, -0.89], [-1.259, 5.036, -0.89], [-3.777, 2.518, -0.89], [1.259, 2.518, -0.89], [-2.518, 5.036, 0.0], [0.0, 0.0, 0.0], [0.0, 2.518, 0.0], [0.0, 5.036, 0.0], [-2.518, 2.518, 0.0], [-2.518, 6.294, 0.89], [0.0, 1.259, 0.89], [0.0, 3.777, 0.89], [-2.518, 1.259, 0.89], [-2.518, 3.777, 0.89], [-1.259, 3.777, 1.78], [-1.259, 6.294, 1.78], [-3.777, 3.777, 1.78], [1.259, 3.777, 1.78], [-1.259, 1.259, 1.78], [-1.259, 5.036, 2.67], [-3.777, 2.518, 2.67], [1.259, 2.518, 2.67], [1.259, 5.036, 2.67], [-1.259, 2.518, 2.67], [0.0, 2.518, 3.561], [0.0, 5.036, 3.561], [-2.518, 2.518, 3.561], [-2.518, 5.036, 3.561], [0.0, 0.0, 3.561], [-2.516, 3.774, 4.441], [-0.003, 1.262, 4.451], [-0.005, 3.778, 4.453], [-2.521, 6.298, 4.453], [0.005, 6.294, 4.454], [-3.772, 3.79, 5.326], [-1.267, 3.762, 5.334], [-1.259, 6.294, 5.325], [1.252, 3.784, 5.362], [-1.256, 1.249, 5.363], [-3.781, 2.556, 6.188], [-1.255, 5.001, 6.189], [-1.27, 2.502, 6.246], [1.271, 2.53, 6.24], [1.26, 5.035, 6.276], [-2.474, 5.022, 7.122], [-2.565, 2.532, 7.126], [-4.994, 2.538, 7.143], [-0.041, 5.015, 7.14], [0.002, 2.516, 7.174], [-0.399, 6.286, 7.947], [-2.114, 6.302, 7.947], [-2.517, 3.778, 7.99], [0.052, 1.266, 8.013], [-0.04, 3.771, 8.011], [1.647, 3.542, 9.6], [-1.646, 1.49, 9.602], [-3.893, 3.354, 9.644], [-1.164, 4.19, 9.625], [-1.261, 6.29, 11.365], [-0.005, 2.531, 11.484], [-2.519, 3.784, 11.57], [1.265, 5.038, 11.632], [-0.629, 4.417, 13.322], [-3.128, 5.668, 13.305], [-4.426, 3.134, 13.29], [-1.92, 1.889, 13.298], [-2.501, 3.786, 15.115], [-0.01, 2.51, 15.124], [1.241, 5.035, 15.126], [-1.266, 6.308, 15.142], [-4.438, 3.138, 16.974], [-1.895, 1.897, 16.964], [-0.628, 4.407, 16.963], [-3.157, 5.652, 16.946], [1.242, 5.026, 18.766], [-1.294, 6.29, 18.782], [-2.515, 3.791, 18.799], [0.016, 2.517, 18.79]]}}, {"contact_face": "(001)", "contact_strains_percent": [4.8, 4.8], "area_angstrom2": 31.7, "formula": "C86Pt12V16", "electron_barrier_eV": 3.82, "hole_barrier_eV": 1.48, "interface_energy_J_per_m2": 3.73, "k_mesh": [6, 6, 1], "largest_force_eV_per_angstrom": 0.26, "relaxation_settled": true, "thickest_mixed_layer_angstrom": 0.0, "contact_atoms": 28, "contact_atoms_over_3.6_angstrom_from_the_semiconductors": 12, "structure_from_the_learned_potential": {"lattice_angstrom": [[2.518, 5.035, 0.0], [-5.035, 2.518, 0.0], [-0.002, -2.512, 28.651]], "species": ["Pt", "Pt", "Pt", "Pt", "V", "V", "V", "V", "C", "C", "C", "C", "C", "C", "C", "C", "C", "C", "C", "C", "C", "C", "C", "C", "C", "C", "C", "C", "C", "C", "C", "C", "C", "C", "C", "C", "C", "C", "C", "C", "C", "C", "C", "C", "C", "C", "C", "C", "C", "C", "C", "C", "C", "C", "C", "C", "C", "C", "C", "C", "C", "C", "C", "C", "C", "C", "C", "C", "C", "C", "C", "C", "C", "C", "C", "C", "C", "C", "C", "C", "C", "C", "C", "C", "C", "C", "C", "C", "C", "C", "C", "C", "C", "C", "V", "V", "V", "V", "Pt", "Pt", "Pt", "Pt", "V", "V", "V", "V", "Pt", "Pt", "Pt", "Pt", "V", "V", "V", "V"], "cartesian_positions_angstrom": [[0.415, 4.97, -11.215], [-0.798, 2.468, -11.199], [-2.132, 6.238, -10.999], [-3.351, 3.769, -10.975], [-2.549, 1.878, -9.315], [-0.308, 0.37, -9.088], [0.768, 2.988, -9.03], [-1.554, 4.705, -8.896], [0.342, 4.982, -8.431], [-1.194, 2.582, -8.008], [-3.766, 2.475, -7.932], [-2.492, 2.496, -7.139], [-2.442, 5.028, -7.124], [-0.027, 2.549, -7.116], [-4.926, 2.521, -7.105], [-0.12, 5.012, -7.075], [-2.526, 6.282, -6.261], [0.021, 1.264, -6.251], [-2.52, 3.792, -6.244], [-0.014, 6.276, -6.231], [-0.018, 3.777, -6.214], [-1.254, 1.247, -5.351], [-3.772, 3.788, -5.343], [1.258, 3.778, -5.348], [-1.264, 6.296, -5.33], [-1.267, 3.773, -5.321], [-3.777, 2.52, -4.448], [-1.266, 2.511, -4.451], [-3.775, 5.038, -4.451], [1.266, 5.034, -4.452], [-1.26, 5.038, -4.44], [0.0, 5.036, -3.561], [-2.518, 2.518, -3.561], [-2.518, 5.036, -3.561], [0.0, 0.0, -3.561], [0.0, 2.518, -3.561], [0.0, 6.294, -2.67], [-2.518, 3.777, -2.67], [-2.518, 6.294, -2.67], [0.0, 1.259, -2.67], [0.0, 3.777, -2.67], [1.259, 3.777, -1.78], [-1.259, 1.259, -1.78], [-1.259, 3.777, -1.78], [-1.259, 6.294, -1.78], [-3.777, 3.777, -1.78], [1.259, 5.036, -0.89], [-1.259, 2.518, -0.89], [-1.259, 5.036, -0.89], [-3.777, 2.518, -0.89], [1.259, 2.518, -0.89], [-2.518, 5.036, 0.0], [0.0, 0.0, 0.0], [0.0, 2.518, 0.0], [0.0, 5.036, 0.0], [-2.518, 2.518, 0.0], [-2.518, 6.294, 0.89], [0.0, 1.259, 0.89], [0.0, 3.777, 0.89], [-2.518, 1.259, 0.89], [-2.518, 3.777, 0.89], [-1.259, 3.777, 1.78], [-1.259, 6.294, 1.78], [-3.777, 3.777, 1.78], [1.259, 3.777, 1.78], [-1.259, 1.259, 1.78], [-1.259, 5.036, 2.67], [-3.777, 2.518, 2.67], [1.259, 2.518, 2.67], [1.259, 5.036, 2.67], [-1.259, 2.518, 2.67], [0.0, 2.518, 3.561], [0.0, 5.036, 3.561], [-2.518, 2.518, 3.561], [-2.518, 5.036, 3.561], [0.0, 0.0, 3.561], [-0.003, 3.773, 4.436], [-0.004, 6.288, 4.441], [-2.513, 3.786, 4.45], [-2.52, 6.302, 4.46], [0.007, 1.25, 4.461], [1.247, 3.778, 5.337], [-1.266, 1.237, 5.346], [-1.261, 3.794, 5.354], [-3.757, 3.788, 5.355], [-1.273, 6.286, 5.374], [1.143, 5.014, 6.186], [-3.672, 2.531, 6.209], [1.235, 2.543, 6.225], [-1.168, 5.029, 6.228], [-1.235, 2.499, 6.243], [-2.511, 2.479, 7.035], [0.065, 2.578, 7.112], [1.608, 4.983, 7.538], [-0.288, 4.695, 8.005], [-3.001, 5.511, 8.132], [-4.082, 2.899, 8.192], [-1.295, 1.882, 8.416], [-2.093, 3.769, 10.082], [-0.875, 6.239, 10.102], [0.46, 2.472, 10.303], [1.673, 4.974, 10.319], [-3.932, 3.075, 11.996], [-1.558, 1.859, 11.996], [-2.637, 5.596, 12.04], [-0.277, 4.369, 12.008], [0.418, 2.47, 13.877], [-2.091, 3.726, 13.867], [1.677, 4.987, 13.882], [-0.833, 6.243, 13.888], [-3.896, 3.077, 15.716], [-1.537, 1.852, 15.747], [-2.673, 5.593, 15.759], [-0.3, 4.378, 15.758]]}, "structure_relaxed_in_r2scan": {"lattice_angstrom": [[2.518, 5.035, 0.0], [-5.035, 2.518, 0.0], [-0.008, -2.517, 28.571]], "species": ["Pt", "Pt", "Pt", "Pt", "V", "V", "V", "V", "C", "C", "C", "C", "C", "C", "C", "C", "C", "C", "C", "C", "C", "C", "C", "C", "C", "C", "C", "C", "C", "C", "C", "C", "C", "C", "C", "C", "C", "C", "C", "C", "C", "C", "C", "C", "C", "C", "C", "C", "C", "C", "C", "C", "C", "C", "C", "C", "C", "C", "C", "C", "C", "C", "C", "C", "C", "C", "C", "C", "C", "C", "C", "C", "C", "C", "C", "C", "C", "C", "C", "C", "C", "C", "C", "C", "C", "C", "C", "C", "C", "C", "C", "C", "C", "C", "V", "V", "V", "V", "Pt", "Pt", "Pt", "Pt", "V", "V", "V", "V", "Pt", "Pt", "Pt", "Pt", "V", "V", "V", "V"], "cartesian_positions_angstrom": [[0.396, 4.903, -11.09], [-0.794, 2.419, -11.158], [-2.131, 6.192, -10.973], [-3.335, 3.738, -10.952], [-2.534, 1.898, -9.32], [-0.294, 0.354, -9.11], [0.795, 2.876, -8.976], [-1.498, 4.73, -8.891], [0.39, 4.957, -8.388], [-1.162, 2.569, -8.027], [-3.762, 2.512, -7.939], [-2.477, 2.506, -7.142], [-2.422, 5.045, -7.136], [-0.013, 2.556, -7.087], [-4.926, 2.548, -7.104], [-0.081, 5.02, -7.057], [-2.516, 6.301, -6.274], [0.018, 1.281, -6.244], [-2.514, 3.8, -6.258], [-0.002, 6.288, -6.237], [-0.019, 3.784, -6.209], [-1.247, 1.253, -5.341], [-3.772, 3.794, -5.344], [1.267, 3.784, -5.353], [-1.255, 6.309, -5.334], [-1.268, 3.78, -5.324], [-3.777, 2.53, -4.452], [-1.266, 2.522, -4.449], [-3.771, 5.047, -4.456], [1.262, 5.035, -4.455], [-1.263, 5.046, -4.448], [0.0, 5.036, -3.561], [-2.518, 2.518, -3.561], [-2.518, 5.036, -3.561], [0.0, 0.0, -3.561], [0.0, 2.518, -3.561], [0.0, 6.294, -2.67], [-2.518, 3.777, -2.67], [-2.518, 6.294, -2.67], [0.0, 1.259, -2.67], [0.0, 3.777, -2.67], [1.259, 3.777, -1.78], [-1.259, 1.259, -1.78], [-1.259, 3.777, -1.78], [-1.259, 6.294, -1.78], [-3.777, 3.777, -1.78], [1.259, 5.036, -0.89], [-1.259, 2.518, -0.89], [-1.259, 5.036, -0.89], [-3.777, 2.518, -0.89], [1.259, 2.518, -0.89], [-2.518, 5.036, 0.0], [0.0, 0.0, 0.0], [0.0, 2.518, 0.0], [0.0, 5.036, 0.0], [-2.518, 2.518, 0.0], [-2.518, 6.294, 0.89], [0.0, 1.259, 0.89], [0.0, 3.777, 0.89], [-2.518, 1.259, 0.89], [-2.518, 3.777, 0.89], [-1.259, 3.777, 1.78], [-1.259, 6.294, 1.78], [-3.777, 3.777, 1.78], [1.259, 3.777, 1.78], [-1.259, 1.259, 1.78], [-1.259, 5.036, 2.67], [-3.777, 2.518, 2.67], [1.259, 2.518, 2.67], [1.259, 5.036, 2.67], [-1.259, 2.518, 2.67], [0.0, 2.518, 3.561], [0.0, 5.036, 3.561], [-2.518, 2.518, 3.561], [-2.518, 5.036, 3.561], [0.0, 0.0, 3.561], [-0.006, 3.771, 4.434], [-0.003, 6.3, 4.443], [-2.514, 3.784, 4.455], [-2.522, 6.298, 4.456], [0.004, 1.25, 4.455], [1.237, 3.778, 5.327], [-1.269, 1.244, 5.348], [-1.252, 3.798, 5.369], [-3.762, 3.789, 5.353], [-1.269, 6.291, 5.379], [1.168, 5.016, 6.171], [-3.677, 2.537, 6.212], [1.236, 2.546, 6.198], [-1.176, 5.041, 6.249], [-1.23, 2.499, 6.25], [-2.514, 2.502, 7.049], [0.086, 2.562, 7.136], [1.637, 4.951, 7.502], [-0.251, 4.729, 8.003], [-2.992, 5.389, 8.085], [-4.08, 2.869, 8.219], [-1.286, 1.895, 8.431], [-2.086, 3.738, 10.062], [-0.881, 6.192, 10.086], [0.456, 2.42, 10.268], [1.646, 4.904, 10.202], [-3.954, 2.987, 11.966], [-1.569, 1.782, 11.957], [-2.637, 5.6, 12.019], [-0.255, 4.35, 11.982], [0.409, 2.426, 13.836], [-2.1, 3.684, 13.802], [1.668, 4.944, 13.848], [-0.842, 6.201, 13.879], [-3.894, 3.083, 15.663], [-1.514, 1.835, 15.7], [-2.694, 5.503, 15.716], [-0.312, 4.3, 15.725]]}}], "notes_on_the_results": {"notes": ["the search could add or remove atoms at the chemical potentials given, as if from a reservoir, and the interface energy includes what that gained; had the two crystals been their only source, with pure elements left over, the same cells would give 4.18 J/m², or less if those elements reacted in turn"]}, "run_times": ["structure search with the learned potential PET-MAD, 6 runs (104 to 168 atoms): 555 to 967 s each on 16 vCPUs (AMD EPYC, Intel Xeon).", "r²SCAN relaxation in our DFT code, 2 runs (114 to 132 atoms): 109 to 218 s each on 16 vCPUs (Intel Xeon).", "r²SCAN single point in our DFT code (132 atoms): 475 s on 16 vCPUs (Intel Xeon).", "r²SCAN single point in our DFT code (114 atoms): 93 s on 16 vCPUs (Intel Xeon)."]}